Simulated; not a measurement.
{"series": "Responses to fields and strains: Hf0.5Zr0.5O2 with n uncompensated anion vacancies, in a cell of 32 formula units, as a (001) film at -2% strain", "what_changes": "the number n", "about": "These values are gathered from the members' own records, and the series may have further members that aren't given here. A pair of members is compared in the methods that have both. The methods disagree on it if two put it in opposite orders, each by more than any stated margin, and it's otherwise too close to tell if one is within that margin. Signs are counted likewise. A percentage is null where the mean size is within the margin. Agreement between methods doesn't show that they're right.", "quantities": [{"quantity": "the polar phase's static permittivity normal to the film", "methods_and_checks": ["DFT, for one domain at 0 K, from structures that the learned potential PET-MAD proposed. Each functional has its own relaxations. Against measurements, the static permittivity of stress-free cells in r²SCAN+rVV10 had errors of −31 to +145% (8 values) in HfO2 and its alloys and −11 to +27% (6 values) in ZrO2 and its alloys."], "members": [{"member": "n = 0 (Hf16Zr16O64)", "r²SCAN+rVV10": 22.9, "r²SCAN": 23.4, "PBEsol": 23.7, "LDA": 22.4}, {"member": "n = 1 (Hf16Zr16O63)", "r²SCAN+rVV10": 23.1, "r²SCAN": 23.6, "PBEsol": 23.8, "LDA": 22.6}, {"member": "n = 2 (Hf16Zr16O62)", "r²SCAN+rVV10": 23.0, "r²SCAN": 23.5, "PBEsol": 23.7, "LDA": 22.5}], "agreement": {"margin": 0.2, "all methods": {"on_each_member's_sign": {"agree": 3, "disagree": 0}, "on_each_pair's_order": {"agree": 0, "disagree": 0, "too_close_to_tell": 3}}, "r²SCAN against r²SCAN+rVV10": {"on_each_member's_sign": {"agree": 3, "disagree": 0}, "on_each_pair's_order": {"agree": 0, "disagree": 0, "too_close_to_tell": 3}, "mean_difference": 0.5, "mean_absolute_difference_as_percent_of_the_mean_size": 2.2, "mean_absolute_difference_in_changes_between_members_as_percent_of_their_mean_size": null}, "PBEsol against r²SCAN+rVV10": {"on_each_member's_sign": {"agree": 3, "disagree": 0}, "on_each_pair's_order": {"agree": 0, "disagree": 0, "too_close_to_tell": 3}, "mean_difference": 0.733, "mean_absolute_difference_as_percent_of_the_mean_size": 3.2, "mean_absolute_difference_in_changes_between_members_as_percent_of_their_mean_size": null}, "LDA against r²SCAN+rVV10": {"on_each_member's_sign": {"agree": 3, "disagree": 0}, "on_each_pair's_order": {"agree": 0, "disagree": 0, "too_close_to_tell": 3}, "mean_difference": -0.5, "mean_absolute_difference_as_percent_of_the_mean_size": 2.2, "mean_absolute_difference_in_changes_between_members_as_percent_of_their_mean_size": null}}}, {"quantity": "the polar phase's e33, in C/m²", "methods_and_checks": ["DFT, for one domain at 0 K, from structures that the learned potential PET-MAD proposed. Each functional has its own relaxations. Signs are for an axis along the polarisation, as counted from the fluorite structure. This quantity wasn't checked against measurements in HfO2 or ZrO2."], "members": [{"member": "n = 0 (Hf16Zr16O64)", "r²SCAN+rVV10": -0.9, "r²SCAN": -0.71, "PBEsol": -0.82, "LDA": -1.05}, {"member": "n = 1 (Hf16Zr16O63)", "r²SCAN+rVV10": -1.1, "r²SCAN": -0.89, "PBEsol": -1.02, "LDA": -1.26}, {"member": "n = 2 (Hf16Zr16O62)", "r²SCAN+rVV10": -1.28, "r²SCAN": -1.06, "PBEsol": -1.2, "LDA": -1.45}], "agreement": {"margin": 0.015, "all methods": {"on_each_member's_sign": {"agree": 3, "disagree": 0}, "on_each_pair's_order": {"agree": 3, "disagree": 0}}, "r²SCAN against r²SCAN+rVV10": {"on_each_member's_sign": {"agree": 3, "disagree": 0}, "on_each_pair's_order": {"agree": 3, "disagree": 0}, "mean_difference": 0.207, "mean_absolute_difference_as_percent_of_the_mean_size": 18.9, "mean_absolute_difference_in_changes_between_members_as_percent_of_their_mean_size": 7.9}, "PBEsol against r²SCAN+rVV10": {"on_each_member's_sign": {"agree": 3, "disagree": 0}, "on_each_pair's_order": {"agree": 3, "disagree": 0}, "mean_difference": 0.08, "mean_absolute_difference_as_percent_of_the_mean_size": 7.3, "mean_absolute_difference_in_changes_between_members_as_percent_of_their_mean_size": 0.0}, "LDA against r²SCAN+rVV10": {"on_each_member's_sign": {"agree": 3, "disagree": 0}, "on_each_pair's_order": {"agree": 3, "disagree": 0}, "mean_difference": -0.16, "mean_absolute_difference_as_percent_of_the_mean_size": 14.6, "mean_absolute_difference_in_changes_between_members_as_percent_of_their_mean_size": 5.3}}}, {"quantity": "the polar phase's d33 with its plane clamped, in pm/V", "methods_and_checks": ["DFT, for one domain at 0 K, from structures that the learned potential PET-MAD proposed. Each functional has its own relaxations. Signs are for an axis along the polarisation, as counted from the fluorite structure. This quantity wasn't checked against measurements in HfO2 or ZrO2."], "members": [{"member": "n = 0 (Hf16Zr16O64)", "r²SCAN+rVV10": -2.13, "r²SCAN": -1.66, "PBEsol": -2.01, "LDA": -2.47}, {"member": "n = 1 (Hf16Zr16O63)", "r²SCAN+rVV10": -2.7, "r²SCAN": -2.18, "PBEsol": -2.6, "LDA": -3.11}, {"member": "n = 2 (Hf16Zr16O62)", "r²SCAN+rVV10": -3.29, "r²SCAN": -2.7, "PBEsol": -3.21, "LDA": -3.78}], "agreement": {"margin": 0.05, "all methods": {"on_each_member's_sign": {"agree": 3, "disagree": 0}, "on_each_pair's_order": {"agree": 3, "disagree": 0}}, "r²SCAN against r²SCAN+rVV10": {"on_each_member's_sign": {"agree": 3, "disagree": 0}, "on_each_pair's_order": {"agree": 3, "disagree": 0}, "mean_difference": 0.527, "mean_absolute_difference_as_percent_of_the_mean_size": 19.5, "mean_absolute_difference_in_changes_between_members_as_percent_of_their_mean_size": 10.3}, "PBEsol against r²SCAN+rVV10": {"on_each_member's_sign": {"agree": 3, "disagree": 0}, "on_each_pair's_order": {"agree": 3, "disagree": 0}, "mean_difference": 0.1, "mean_absolute_difference_as_percent_of_the_mean_size": 3.7, "mean_absolute_difference_in_changes_between_members_as_percent_of_their_mean_size": 3.4}, "LDA against r²SCAN+rVV10": {"on_each_member's_sign": {"agree": 3, "disagree": 0}, "on_each_pair's_order": {"agree": 3, "disagree": 0}, "mean_difference": -0.413, "mean_absolute_difference_as_percent_of_the_mean_size": 15.3, "mean_absolute_difference_in_changes_between_members_as_percent_of_their_mean_size": 12.9}}}, {"quantity": "the tetragonal phase's static permittivity normal to the film, with its fourfold axis along the film's normal", "methods_and_checks": ["DFT, for one domain at 0 K, from structures that the learned potential PET-MAD proposed. Each functional has its own relaxations. Against measurements, the static permittivity of stress-free cells in r²SCAN+rVV10 had errors of −31 to +145% (8 values) in HfO2 and its alloys and −11 to +27% (6 values) in ZrO2 and its alloys."], "members": [{"member": "n = 0 (Hf16Zr16O64)", "r²SCAN+rVV10": 17.3, "r²SCAN": 17.2, "PBEsol": 18.5, "LDA": 18.8}, {"member": "n = 1 (Hf16Zr16O63)", "r²SCAN+rVV10": 17.5, "r²SCAN": 17.5, "PBEsol": 18.7, "LDA": 19.0}, {"member": "n = 2 (Hf16Zr16O62)", "r²SCAN+rVV10": 17.8, "r²SCAN": 17.9, "PBEsol": 19.1, "LDA": 19.3}], "agreement": {"margin": 0.2, "all methods": {"on_each_member's_sign": {"agree": 3, "disagree": 0}, "on_each_pair's_order": {"agree": 2, "disagree": 0, "too_close_to_tell": 1}}, "r²SCAN against r²SCAN+rVV10": {"on_each_member's_sign": {"agree": 3, "disagree": 0}, "on_each_pair's_order": {"agree": 2, "disagree": 0, "too_close_to_tell": 1}, "mean_difference": 0.0, "mean_absolute_difference_as_percent_of_the_mean_size": 0.4, "mean_absolute_difference_in_changes_between_members_as_percent_of_their_mean_size": 40.0}, "PBEsol against r²SCAN+rVV10": {"on_each_member's_sign": {"agree": 3, "disagree": 0}, "on_each_pair's_order": {"agree": 2, "disagree": 0, "too_close_to_tell": 1}, "mean_difference": 1.23, "mean_absolute_difference_as_percent_of_the_mean_size": 7.0, "mean_absolute_difference_in_changes_between_members_as_percent_of_their_mean_size": 20.0}, "LDA against r²SCAN+rVV10": {"on_each_member's_sign": {"agree": 3, "disagree": 0}, "on_each_pair's_order": {"agree": 2, "disagree": 0, "too_close_to_tell": 1}, "mean_difference": 1.5, "mean_absolute_difference_as_percent_of_the_mean_size": 8.6, "mean_absolute_difference_in_changes_between_members_as_percent_of_their_mean_size": 0.0}}}, {"quantity": "the monoclinic phase's static permittivity normal to the film, with its long axis (when stress-free) along the film's normal and its twofold axis in the film's plane", "methods_and_checks": ["DFT, for one domain at 0 K, from structures that the learned potential PET-MAD proposed. Each functional has its own relaxations. Against measurements, the static permittivity of stress-free cells in r²SCAN+rVV10 had errors of −31 to +145% (8 values) in HfO2 and its alloys and −11 to +27% (6 values) in ZrO2 and its alloys."], "members": [{"member": "n = 0 (Hf16Zr16O64)", "r²SCAN+rVV10": 15.1, "r²SCAN": 15.4, "PBEsol": 15.6, "LDA": 14.9}, {"member": "n = 1 (Hf16Zr16O63)", "r²SCAN+rVV10": 15.1, "r²SCAN": 15.3, "PBEsol": 15.6, "LDA": 14.9}, {"member": "n = 2 (Hf16Zr16O62)", "r²SCAN+rVV10": 15.4, "r²SCAN": 15.5, "PBEsol": 16.0, "LDA": 15.3}], "agreement": {"margin": 0.2, "all methods": {"on_each_member's_sign": {"agree": 3, "disagree": 0}, "on_each_pair's_order": {"agree": 0, "disagree": 0, "too_close_to_tell": 3}}, "r²SCAN against r²SCAN+rVV10": {"on_each_member's_sign": {"agree": 3, "disagree": 0}, "on_each_pair's_order": {"agree": 0, "disagree": 0, "too_close_to_tell": 3}, "mean_difference": 0.2, "mean_absolute_difference_as_percent_of_the_mean_size": 1.3, "mean_absolute_difference_in_changes_between_members_as_percent_of_their_mean_size": 66.7}, "PBEsol against r²SCAN+rVV10": {"on_each_member's_sign": {"agree": 3, "disagree": 0}, "on_each_pair's_order": {"agree": 2, "disagree": 0, "too_close_to_tell": 1}, "mean_difference": 0.533, "mean_absolute_difference_as_percent_of_the_mean_size": 3.5, "mean_absolute_difference_in_changes_between_members_as_percent_of_their_mean_size": 33.3}, "LDA against r²SCAN+rVV10": {"on_each_member's_sign": {"agree": 3, "disagree": 0}, "on_each_pair's_order": {"agree": 2, "disagree": 0, "too_close_to_tell": 1}, "mean_difference": -0.167, "mean_absolute_difference_as_percent_of_the_mean_size": 1.1, "mean_absolute_difference_in_changes_between_members_as_percent_of_their_mean_size": 33.3}}}]}